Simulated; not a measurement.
{"formula": "Ir5ZnIn2B2", "space_group": "P4/mbm", "property": "vacancy", "of": {"defect": "Ir vacancy", "site": ["Ir", "2c", 0, 0.5, 0.5], "charge": 0}, "method": {"name": "r²SCAN supercell, relaxed in a fixed cell", "program": "dft", "known_error": "In 25 pure metals the vacancy's energy was 0.3 eV from the measured one on average and up to 1.1 eV off; no alloy or metallic compound was checked, and of magnetic compounds only two oxides, whose O vacancies were 0.3 and 0.9 eV too high."}, "notes": ["It is in a supercell of 80 atoms that repeats every 11.2 Å.", "An element's sites are numbered in the order in which the structure lists them.", "The values leave out spin–orbit coupling."], "caution": "Some of these results are doubtful; see the notes after them.", "structure": {"cell": {"a": 9.559, "c": 2.957}, "sites": [["Ir", "2c", 0, 0.5, 0.5], ["Ir", "8j", 0.0705, 0.2166, 0.5], ["Zn", "2a", 0, 0, 0], ["In", "4g", 0.1779, 0.6779, 0], ["B", "4g", 0.3736, 0.8736, 0]], "relaxed_in": "r²SCAN", "starting_structure": "a calculated one from the Alexandria database"}, "values": {"formation_energy_with_its_atom_put_in_its_element_eV": 0.62, "the_same_with_no_atom_moved_eV": 1.4, "element_as": "fcc Ir (space group Fm-3m)", "change_of_net_moment_muB": 0.0}, "ground_state": {"method": "r²SCAN", "program": "dft", "energy_above_hull_meV_per_atom": 58, "magnetic_order": "none"}, "notes_on_the_results": {"notes": ["Of the sites that DFT relaxed, the cheapest is Ir1. The energy with no atom moved is rough, since it adds the gain by relaxing as found on the relaxation's coarser k-points.", "Relaxing moves the nearest atoms: 4 B by 0.12 Å inwards.", "The final run's finer k-points lowered the vacancy's energy by 0.11 eV, which is included. A learned potential (PET-OMat) gave DFT its first guesses, and found no other low minimum by pushing the atoms around this vacancy. Also relaxed: Ir2, 0.17 eV higher (its largest move is In's 0.25 Å). That comparison is only on the relaxation's coarser k-points.", "The crystal lies above a mixture that has elemental Ir, so Ir's chemical potential in it may be above the element's, which would raise the energy by as much."]}, "run_times": {"this_property": ["The learned potential PET-OMat, relaxations of a supercell with a vacancy (79 atoms, 2 defect positions): 88 s on 16 vCPUs (AMD EPYC).", "r²SCAN relaxation in a fixed cell, 3 runs (3×3×3 k-mesh): from 73 s (80 atoms, 4 steps) to 3.0 min (79 atoms, 5 steps) on 16 vCPUs (Intel Xeon), summing to 5.5 min.", "r²SCAN single point, 8 runs: from 23 s (20 atoms, 500 k-points) to 3.7 min (79 atoms, 3×3×3 k-mesh, spin-polarised) on 16 vCPUs (Intel Xeon), summing to 16 min.", "r²SCAN single point (20 atoms, 108 k-points): 20 s on 4 vCPUs (Intel Xeon).", "Together these used 6.2 vCPU-hours.", "Its runs, timed or not, include those on the perfect crystal, but not any shared ones behind its element's energy."]}}